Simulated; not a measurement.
{"formula": "Ti3B4", "space_group": "Immm", "property": "core-level shift in X-ray photoemission", "of": {"line": "Ti 2p", "reference": "titanium, in space group 194"}, "method": {"name": "r²SCAN without spin–orbit coupling, with a core electron lifted to the Fermi level on one atom in a supercell of 63 atoms, and the valence electrons relaxed (ΔSCF). Our own script subtracts the reference crystal's result", "program": "VASP 6.6.1", "known_error": "In our tests on 43 lines of metals it missed the measured shifts by 0.3 eV on average, and Pd's and Pt's in intermetallics were about 0.6 too high."}, "notes": ["The sites of Ti are numbered as the structure lists them, and a value without a site is the mean over its atoms.", "A positive shift is a higher binding energy than the reference's. The initial-state part is from the level's depth in the ground state, and the screening part is positive where the hole is screened less well than in the reference. Satellites, vibrations and surfaces are left out.", "The level's depth is from the crystal's own cell, and the screening part from two runs of the supercell with the same settings, with the hole and without. There the hole's atom is a species of its own, and the others may have softer PAW files.", "The reference was calculated at its measured structure."], "values": {"binding_energy_from_the_fermi_level_eV": 453.53, "binding_energy_shift_eV": -0.27, "initial_state_part_eV": -0.57, "screening_part_eV": 0.29, "binding_energy_from_the_fermi_level_by_site_eV": {"Ti1": 453.89, "Ti2": 453.35}, "binding_energy_shift_by_site_eV": {"Ti1": 0.09, "Ti2": -0.45}, "initial_state_part_by_site_eV": {"Ti1": -0.25, "Ti2": -0.72}, "screening_part_by_site_eV": {"Ti1": 0.34, "Ti2": 0.27}, "counted_from": "the Fermi level", "reference_counted_from": "the Fermi level"}, "structure": {"cell": {"a": 3.033, "b": 3.256, "c": 13.721}, "sites": [["Ti", "2a", 0, 0, 0], ["Ti", "4j", 0.5, 0, 0.1852], ["B", "4i", 0, 0, 0.4357], ["B", "4j", 0.5, 0, 0.3683]], "relaxed_in": "r²SCAN", "starting_structure": "a calculated one from the Materials Project"}, "ground_state": {"method": "r²SCAN", "program": "our DFT code", "energy_above_hull_meV_per_atom": 0, "magnetic_order": "none"}, "run_times": {"this_property": ["VASP, r²SCAN ground state with its core levels, 2 runs: 37 s (2 atoms, 6,776 k-points) and 42 s (7 atoms, 1,280 k-points) on 16 vCPUs (AMD EPYC).", "VASP, r²SCAN ΔSCF core-level binding energy from a ground state and a core-hole run, 3 runs: from 6.0 min to 34 min (both of those: 63 atoms, 48 k-points) on 16 vCPUs (AMD EPYC), summing to 48 min.", "Together these used 13 vCPU-hours.", "Its runs, timed or not, include those on its reference."]}}